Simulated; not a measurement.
{"material": "amorphous SiO₂/largely crystalline HfO₂ with an oxide layer of 75% Ba and 25% B", "family": "dipole layers between amorphous silica and largely crystalline hafnia", "design": {"dopant": "B", "codopant": "Ba", "share": 75}, "added_cations_1e14_per_cm2": {"B": 1.81, "Ba": 5.44}, "method": "Learned potentials made this structure. NEP89 quenched the two films, and PET-MAD relaxed them, and then, with every mass set to 25 u, melted the middle of the stack at 5000 K, held it at 3200 K for 4.5 ps, cooled it to 1400 K in 9 ps and then to 100 K, and relaxed it. r²SCAN at 500 eV (PAW, Γ point, dipole correction) then relaxed it for up to 12 steps, towards 0.12 eV/Å. Atoms tagged 0 stayed where the potentials put them, and those tagged 2 moved as one body. The undoped stacks' and crystalline oxides' values were calculated beforehand in the DFT code, with the same PAW files. A threshold shift is the vacuum step of a blank, which is the same stack with a layer of HfO₂, less this stack's.", "check_against_measurements": "This method missed its check: for six elements, differences between mean shifts were 0.32 V off, where 0.25 was allowed and predicting no change gives 0.44. That supports a large change's direction, and not its size. The other quantities are unchecked. No measured shift was compared for B. No measured shift was compared for Ba.", "limits": "There is no silicon channel, gate metal or fixed charge, and the layer was put at the interface by hand. The potentials have no explicit long-range electrostatics. PET-MAD's energies favour large dipoles more than r²SCAN's do, so it probably exaggerates differences between layers. The slab's free faces can set its gap. The melt's height is fixed by an assumed volume for each oxide, which the added thickness mostly repeats.", "note": "This is one small glass. Its step scatters from glass to glass by 0.6 to 1.2 V, depending on the layer, so only the mean of many is a prediction. A state's shares are as the DFT code divides it among the atoms, and another division would give other shares.", "zero_of_the_shifts": "The blank only adds HfO₂ to HfO₂, which should shift nothing, yet its vacuum step lies 0.26 ± 0.05 V from that of the stack with no layer, for an unknown cause. So the zero of these shifts is unsure by about that much, and those from the blank were mostly more negative than the measured ones.", "threshold_shift_of_all_cells_V": {"mean": -1.201, "standard_error": 0.093, "cells": 127, "mean_from_the_stack_with_no_layer": -0.94}, "r2SCAN": {"vacuum_step_hafnia_less_silica_eV": -1.848, "slab_gap_eV": 3.683, "highest_filled_state_shares": {"O": 0.94, "Si": 0.02, "Hf": 0.01, "Ba": 0.02, "B": 0.01}, "lowest_empty_state_shares": {"O": 0.44, "Si": 0.0, "Hf": 0.55, "Ba": 0.0, "B": 0.0}, "threshold_shift_V": 1.1, "largest_force_left_eV_per_angstrom": 0.168, "dopants": {"B": {"effective_coordination_number": 2.92, "oxygen_bond_angstrom": 1.379, "share_of_its_oxygens_on_Si": 0.33, "share_of_its_oxygens_on_Hf": 0.5}, "Ba": {"effective_coordination_number": 4.84, "oxygen_bond_angstrom": 2.654, "share_of_its_oxygens_on_Si": 0.39, "share_of_its_oxygens_on_Hf": 0.61}}, "Si_O_Si_bridges": 44, "oxygens_on_one_Si": 8, "O_O_bonds": 0}, "structure_from_the_learned_potentials": {"cell_angstrom": [10.5, 10.5, 29.0], "elements": "O Si Si O Si Si O O O O O O O O Si Si O Si O O Si O Si O O O O O O O O O Si Si Si Si O Si O O O O O O O O O Si Si Si O O Si O Si Si Si O O Si O Si O O O O O O O O Si O O O O Hf O Hf Hf O O Hf O O Hf O O O O O O O O O Hf O O O O Hf Hf O Hf Hf Hf O O Hf O Hf O O Hf Hf Hf O Hf O Hf Hf O Hf O O O O O O O O O O O O Hf O O Hf O O Hf Hf O O Ba O Ba Ba O O O Ba Ba Ba O B O O B O O", "tags": "00111101010010011110101010000111100000111001111110000100010111100000100121211221211121122222111212121221122221222221121211111112212111122221121211111111111111111", "positions_angstrom": [[3.792, 8.636, 7.561], [7.759, 6.128, 5.828], [9.755, 1.073, 9.298], [4.735, 9.551, 12.111], [0.083, 8.664, 8.84], [1.169, 8.391, 11.7], [2.529, 9.743, 5.632], [3.792, 5.045, 9.69], [0.84, 8.974, 7.435], [9.564, 7.421, 8.781], [9.82, 1.981, 7.963], [0.315, 0.647, 5.943], [1.134, 8.421, 10.056], [5.934, 2.507, 5.537], [5.158, 8.145, 8.302], [4.758, 9.842, 10.547], [7.044, 1.51, 12.37], [3.163, 1.263, 8.96], [4.486, 2.17, 12.297], [5.305, 6.587, 7.92], [0.652, 0.942, 11.895], [7.894, 6.068, 7.439], [2.552, 4.146, 10.308], [7.062, 10.428, 5.491], [6.045, 2.68, 10.142], [6.581, 5.103, 5.379], [7.075, 1.338, 7.689], [5.059, 8.904, 5.254], [7.426, 7.683, 5.419], [4.99, 8.358, 9.874], [2.635, 7.867, 12.305], [6.05, 0.154, 10.003], [6.0, 2.678, 11.817], [0.003, 4.905, 5.966], [1.467, 10.311, 6.716], [2.9, 5.617, 5.761], [6.392, 8.9, 7.559], [5.436, 4.038, 5.845], [2.811, 4.117, 11.941], [5.073, 7.145, 13.26], [8.439, 1.382, 10.192], [0.161, 3.307, 5.813], [8.515, 2.015, 5.64], [6.416, 3.994, 12.623], [1.068, 9.931, 12.175], [0.53, 1.304, 10.304], [2.756, 2.675, 9.643], [8.25, 0.655, 11.677], [6.076, 1.464, 9.013], [7.073, 1.446, 6.071], [10.377, 5.223, 7.565], [4.625, 1.343, 8.269], [3.629, 8.592, 5.925], [9.135, 5.123, 9.866], [6.535, 8.962, 5.92], [9.963, 1.967, 6.343], [4.356, 5.309, 8.184], [1.758, 1.857, 12.618], [9.2, 5.596, 5.245], [3.08, 2.765, 12.862], [3.376, 0.086, 10.087], [4.069, 8.343, 13.002], [9.683, 9.995, 9.002], [1.372, 5.433, 5.293], [4.016, 4.548, 5.174], [2.956, 5.472, 7.386], [5.168, 4.098, 7.46], [2.117, 0.875, 7.79], [9.64, 1.191, 12.497], [3.246, 7.139, 5.353], [9.157, 5.873, 8.418], [8.17, 9.596, 11.71], [4.324, 7.441, 23.826], [9.955, 4.959, 15.365], [0.826, 10.255, 23.782], [2.572, 4.669, 19.552], [4.8, 1.054, 19.431], [0.826, 3.635, 22.292], [4.326, 8.887, 22.304], [2.583, 6.599, 19.131], [6.078, 5.05, 21.81], [8.892, 5.34, 16.909], [1.901, 4.062, 17.701], [0.656, 8.81, 20.241], [4.325, 3.634, 22.294], [8.354, 7.295, 16.573], [2.368, 9.494, 18.157], [6.078, 10.3, 21.82], [0.825, 5.001, 23.767], [7.823, 10.254, 23.781], [7.828, 5.002, 23.767], [2.576, 5.049, 21.811], [9.844, 9.169, 18.041], [4.437, 9.104, 20.154], [6.165, 10.243, 19.657], [7.823, 2.197, 23.822], [2.603, 1.797, 18.394], [7.823, 7.442, 23.825], [7.883, 0.798, 19.609], [6.074, 6.297, 23.397], [8.352, 9.237, 16.574], [4.323, 2.195, 23.825], [0.826, 8.888, 22.307], [2.514, 9.213, 16.099], [9.6, 10.225, 19.708], [2.576, 2.52, 22.009], [9.576, 7.774, 22.015], [7.825, 8.888, 22.306], [9.574, 10.301, 21.825], [8.88, 6.598, 20.123], [6.074, 7.774, 22.014], [2.575, 10.301, 21.822], [9.575, 6.295, 23.397], [9.574, 1.053, 23.406], [2.575, 6.296, 23.397], [7.084, 9.43, 15.022], [0.476, 2.747, 18.382], [0.825, 2.197, 23.821], [1.109, 7.804, 18.45], [6.075, 1.049, 23.404], [0.704, 1.99, 16.417], [5.35, 9.665, 15.882], [9.362, 0.483, 16.009], [4.31, 4.02, 20.105], [0.912, 3.741, 20.184], [7.302, 4.474, 16.206], [10.156, 6.38, 18.709], [9.574, 2.522, 22.011], [4.329, 10.253, 23.778], [9.27, 3.636, 18.092], [4.326, 5.0, 23.767], [1.1, 10.394, 15.448], [0.547, 1.016, 19.542], [3.734, 9.129, 14.414], [2.869, 0.276, 19.592], [9.576, 5.049, 21.809], [6.073, 2.521, 22.01], [7.824, 3.636, 22.292], [2.576, 7.775, 22.014], [4.546, 3.6, 16.866], [3.062, 2.487, 16.517], [2.575, 1.052, 23.404], [6.601, 9.685, 17.651], [0.825, 7.441, 23.826], [6.458, 3.169, 18.487], [10.006, 4.506, 12.02], [8.697, 3.131, 14.104], [7.902, 7.298, 12.13], [3.105, 3.191, 14.428], [1.433, 7.631, 16.468], [4.413, 8.205, 16.71], [1.186, 5.69, 13.767], [5.292, 5.044, 14.766], [5.208, 6.953, 18.867], [1.027, 4.69, 10.129], [0.192, 0.779, 15.96], [3.972, 0.609, 16.224], [7.5, 5.651, 19.289], [10.234, 4.741, 10.733], [7.962, 8.529, 20.182], [0.047, 7.453, 12.324]]}, "structure_after_r2SCAN": {"cell_angstrom": [10.5, 10.5, 29.0], "elements": "O Si Si O Si Si O O O O O O O O Si Si O Si O O Si O Si O O O O O O O O O Si Si Si Si O Si O O O O O O O O O Si Si Si O O Si O Si Si Si O O Si O Si O O O O O O O O Si O O O O Hf O Hf Hf O O Hf O O Hf O O O O O O O O O Hf O O O O Hf Hf O Hf Hf Hf O O Hf O Hf O O Hf Hf Hf O Hf O Hf Hf O Hf O O O O O O O O O O O O Hf O O Hf O O Hf Hf O O Ba O Ba Ba O O O Ba Ba Ba O B O O B O O", "tags": "00111101010010011110101010000111100000111001111110000100010111100000100121211221211121122222111212121221122221222221121211111112212111122221121211111111111111111", "positions_angstrom": [[3.792, 8.636, 7.561], [7.759, 6.128, 5.828], [9.768, 1.07, 9.288], [4.782, 9.599, 12.052], [0.065, 8.66, 8.819], [1.202, 8.367, 11.63], [2.529, 9.743, 5.632], [3.8, 5.07, 9.69], [0.84, 8.974, 7.435], [9.544, 7.424, 8.764], [9.82, 1.981, 7.963], [0.315, 0.647, 5.943], [1.134, 8.388, 10.0], [5.934, 2.507, 5.537], [5.158, 8.145, 8.302], [4.778, 9.878, 10.492], [7.05, 1.496, 12.304], [3.161, 1.279, 8.945], [4.492, 2.131, 12.198], [5.305, 6.587, 7.92], [0.673, 0.904, 11.854], [7.894, 6.068, 7.439], [2.544, 4.172, 10.253], [7.062, 10.428, 5.491], [6.071, 2.712, 10.09], [6.581, 5.103, 5.379], [7.075, 1.338, 7.689], [5.059, 8.904, 5.254], [7.426, 7.683, 5.419], [4.989, 8.379, 9.864], [2.696, 7.828, 12.13], [6.074, 0.178, 9.966], [6.007, 2.664, 11.752], [0.003, 4.905, 5.966], [1.467, 10.311, 6.716], [2.9, 5.617, 5.761], [6.392, 8.9, 7.559], [5.436, 4.038, 5.845], [2.818, 4.113, 11.879], [5.137, 7.157, 13.075], [8.461, 1.401, 10.175], [0.161, 3.307, 5.813], [8.515, 2.015, 5.64], [6.388, 3.98, 12.564], [1.148, 9.909, 12.1], [0.556, 1.295, 10.274], [2.749, 2.703, 9.596], [8.258, 0.621, 11.626], [6.078, 1.484, 8.986], [7.073, 1.446, 6.071], [10.377, 5.223, 7.565], [4.625, 1.343, 8.269], [3.629, 8.592, 5.925], [9.135, 5.125, 9.862], [6.535, 8.962, 5.92], [9.963, 1.967, 6.343], [4.356, 5.309, 8.184], [1.773, 1.834, 12.584], [9.2, 5.596, 5.245], [3.096, 2.746, 12.743], [3.38, 0.11, 10.073], [4.108, 8.33, 12.818], [9.676, 9.995, 8.993], [1.372, 5.433, 5.293], [4.016, 4.548, 5.174], [2.956, 5.472, 7.386], [5.168, 4.098, 7.46], [2.117, 0.875, 7.79], [9.66, 1.118, 12.454], [3.246, 7.139, 5.353], [9.157, 5.873, 8.418], [8.172, 9.567, 11.623], [4.382, 7.399, 23.371], [9.844, 4.926, 15.145], [0.885, 10.213, 23.326], [2.74, 4.341, 18.863], [4.848, 0.992, 18.921], [0.884, 3.593, 21.836], [4.385, 8.845, 21.849], [2.619, 6.349, 18.612], [6.137, 5.008, 21.354], [8.753, 5.36, 16.636], [1.584, 3.985, 17.122], [0.617, 8.629, 19.786], [4.384, 3.592, 21.838], [8.287, 7.268, 16.044], [2.303, 9.507, 17.817], [6.136, 10.258, 21.364], [0.884, 4.959, 23.311], [7.882, 10.212, 23.325], [7.886, 4.96, 23.311], [2.635, 5.007, 21.355], [9.846, 9.11, 17.541], [4.472, 9.073, 19.72], [6.214, 10.194, 19.222], [7.882, 2.155, 23.367], [2.627, 2.037, 18.281], [7.882, 7.4, 23.369], [7.932, 0.738, 19.185], [6.133, 6.255, 22.941], [8.333, 9.213, 16.11], [4.382, 2.153, 23.369], [0.884, 8.846, 21.851], [2.452, 9.256, 15.777], [9.62, 10.111, 19.228], [2.635, 2.478, 21.554], [9.634, 7.732, 21.559], [7.884, 8.846, 21.85], [9.633, 10.259, 21.369], [8.984, 6.591, 19.704], [6.133, 7.732, 21.558], [2.634, 10.259, 21.366], [9.633, 6.253, 22.941], [9.632, 1.011, 22.95], [2.634, 6.254, 22.941], [6.979, 9.459, 14.644], [0.316, 2.707, 18.056], [0.884, 2.155, 23.366], [1.218, 7.64, 18.048], [6.134, 1.007, 22.948], [0.756, 1.795, 16.168], [5.307, 9.722, 15.612], [9.281, 0.529, 15.617], [4.426, 3.9, 19.751], [0.983, 3.726, 19.712], [7.135, 4.471, 15.981], [10.152, 6.342, 18.205], [9.633, 2.48, 21.555], [4.388, 10.211, 23.323], [9.111, 3.569, 17.795], [4.385, 4.958, 23.311], [0.956, 10.261, 15.031], [0.568, 0.914, 19.124], [3.723, 9.121, 14.205], [2.908, 0.293, 19.205], [9.635, 5.007, 21.353], [6.132, 2.479, 21.555], [7.883, 3.594, 21.836], [2.635, 7.733, 21.559], [4.16, 3.925, 16.969], [2.936, 2.552, 16.272], [2.634, 1.01, 22.949], [6.663, 9.675, 17.255], [0.884, 7.399, 23.37], [6.433, 3.135, 18.187], [10.031, 4.479, 11.986], [8.646, 3.112, 13.919], [7.914, 7.281, 12.183], [3.168, 3.216, 14.298], [1.533, 7.562, 16.068], [4.414, 8.264, 16.483], [1.194, 5.698, 13.744], [5.177, 5.137, 14.584], [5.197, 6.842, 18.54], [1.03, 4.726, 10.089], [0.135, 0.685, 15.6], [3.889, 0.676, 15.988], [7.584, 5.7, 18.836], [10.244, 4.746, 10.705], [8.02, 8.494, 19.742], [0.09, 7.459, 12.31]]}, "run_times": ["melt and quench of 2 cells with the learned potential PET-MAD, 64 runs (161 atoms): 2,412 to 5,776 s each on 4 vCPUs (AMD EPYC, Intel Xeon).", "r²SCAN relaxation, 127 runs (161 atoms): 145 to 1,361 s each on 16 vCPUs (AMD EPYC, Intel Xeon).", "HSE06 single point, 4 runs (161 atoms): 415 to 1,049 s each on 16 vCPUs (AMD EPYC, Intel Xeon)."]}